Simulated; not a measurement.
{"formula": "Ti4V2O9", "space_group": "Cc", "property": "orbital make-up of the electronic states", "method": {"name": "r²SCAN+U (U = 1.4 eV on Ti and 1 eV on V), with Löwdin's projections of the states", "program": "our DFT code", "known_error": "In our tests on eleven compounds of Cr to Ni, VASP's U, which acts on other orbitals than our DFT code's, gave the d states 1 to 9 points more of the valence edge, in one made the lowest empty state another band's, and moved the d states' centre up by up to 0.4 eV and the anion's p down by up to 0.6 in the five where those were compared, while another choice of orbitals often changes a share by 10 to 60% of itself."}, "notes": ["Our DFT code projects the states on free atoms' orbitals, made orthogonal by Löwdin's method, and our own script averages over energy, so counts and shares are approximate.", "A shell's centre is the mean energy of the middle 80% of its filled states, over all its element's atoms, and its marks are the means around their 10% and 90% points. Its count includes its share of the bonds, so a formally empty shell has one too.", "What a shell has below the lowest energy that is counted, as in the 2s bands of N, O and F, is left out, so its count can be short.", "Energies are from the valence-band top, and states are counted down to −12 eV. A shell may have gaps between its marks, so its centre is a mean and needn't be a level. Weight in a distant band can pull a mark far out, and the centre too.", "The U lowers the filled states of the shell that it acts on and raises the empty ones, so these figures depend on its size.", "The shares of the highest filled and the lowest empty state are means over any states that are degenerate with them. Those within 0.3 eV can differ, since a flatter band nearby can outweigh that state.", "The rest of the states lies in shells that aren't named, such as most elements' outer s, or in no orbital, as between the atoms. Most metals' empty p shells aren't projected on, so their neighbours' counts and shares take in part of that weight.", "The remaining notes are on the crystal's structure and ground state.", "In our tests on oxides, the gap in r²SCAN with a U missed measured ones by 0.5 eV on average, and was about as often too wide as too narrow.", "r²SCAN+U can choose the wrong magnetic order, or give one to a crystal that really has none.", "With a U, an order of the d orbitals can distort a crystal far more than it really does."], "caution": "The crystal's structure or ground state is in some doubt; see the notes after the results.", "values": {"filled_shells": {"Ti 3d": {"electrons_per_atom": 2.0, "centre_eV": -4.56, "lower_mark_eV": -7.1, "upper_mark_eV": -0.2}, "V 3d": {"electrons_per_atom": 3.4, "centre_eV": -1.58, "lower_mark_eV": -6.1, "upper_mark_eV": -0.3}, "O 2p": {"electrons_per_atom": 5.0, "centre_eV": -5.32, "lower_mark_eV": -7.0, "upper_mark_eV": -3.8}}, "shares_within_0.3_eV_of_the_valence_band_top_percent": {"Ti 3d": 53, "V 3d": 33, "O 2p": 13, "the rest": 2}, "shares_within_0.3_eV_of_the_conduction_band_bottom_percent": {"Ti 3d": 83, "O 2p": 8, "V 3d": 6, "the rest": 2}, "shares_of_the_highest_filled_state_percent": {"Ti 3d": 64, "V 3d": 21, "O 2p": 13, "the rest": 2}, "shares_of_the_lowest_empty_state_percent": {"Ti 3d": 89, "O 2p": 6, "V 3d": 3, "the rest": 1}}, "structure": {"cell": {"a": 8.812, "b": 5.121, "c": 14.045, "beta": 90.64}, "sites": [["Ti", "4a", 0, 0.0002, 0], ["Ti", "4a", 0.0005, 0.0136, 0.295], ["Ti", "4a", 0.3325, 0.0097, 0.134], ["Ti", "4a", 0.3393, 0.0008, 0.8361], ["V", "4a", 0.1687, 0.4951, 0.4676], ["V", "4a", 0.171, 0.4874, 0.661], ["O", "4a", 0.0123, 0.3241, 0.5641], ["O", "4a", 0.1495, 0.1365, 0.398], ["O", "4a", 0.1665, 0.1844, 0.0653], ["O", "4a", 0.1782, 0.1336, 0.737], ["O", "4a", 0.334, 0.3411, 0.5632], ["O", "4a", 0.3437, 0.3186, 0.2356], ["O", "4a", 0.3567, 0.3516, 0.8992], ["O", "4a", 0.4841, 0.1583, 0.7313], ["O", "4a", 0.4973, 0.1987, 0.3964]], "relaxed_in": "r²SCAN+U (U = 1.4 eV on Ti and 1 eV on V)", "starting_structure": "a calculated one from the Alexandria database"}, "ground_state": {"method": "r²SCAN+U", "program": "our DFT code", "energy_above_hull_meV_per_atom": 9, "magnetic_order": "antiferromagnetic"}, "notes_on_the_results": {"notes": ["The remaining notes are on the crystal's structure and ground state.", "The crystal's relaxation began in space group P-3c1 with 30 atoms in the primitive cell, and didn't keep that symmetry.", "The electrons with a U may settle in several states, and this is the lowest that a search found in this cell."]}, "run_times": {"this_property": ["Our DFT code, r²SCAN+U single point with density of states (60 atoms, 72 k-points, 308-point k-mesh for the density of states, spin-polarised): 24 min on 16 vCPUs (AMD EPYC)."]}}